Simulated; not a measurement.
{"formula": "Ba2AgIn3Ga4", "space_group": "P-4m2", "property": "optical response and colour of a metal", "method": {"name": "r²SCAN", "program": "dft", "known_error": "In our tests on 21 metals, its reflectance near 633 nm missed the measured one by 4 percentage points in the median, but by 19 to 28 in copper, TiN and AuAl₂, and in an earlier test by 38 in VN."}, "notes": ["The spectrum is that of independent particles, without local fields or spin–orbit coupling. The free electrons' damping isn't calculated, but taken as 0.1 eV. The transitions between bands are smeared by 0.1 eV, and their lifetimes, which would smooth peaks and dips, are left out.", "A reflectance is a flat surface's at normal incidence, and the colour is that of its mirror reflection in daylight. They and ε are means over polarisations. The film is free-standing and has that mean ε, and the sunlight is AM1.5G. The sphere is far smaller than the wavelength, and a value for a range is a mean over photon energy.", "The lowest plasmon is taken as the first energy at which ε₁ rises through zero with an ε₂ under 2, or under 5 if that zero is sharp. The strongest peak of energy loss can lie far higher. Over 8 eV ε₁ often grazes zero, so the plasmon can be many eV wide, and another zero could have counted. Its energy hasn't been tested against measurement."], "values": {"unscreened_plasma_energy_of_free_electrons_eV": 4.16, "least_unscreened_plasma_energy_over_polarisations_eV": 3.03, "polarisation_of_plasmon_and_onset": "across c", "lowest_plasmon_eV": 11.06, "interband_onset_eV": null, "reflectance_percent": {"450 nm": 56, "550 nm": 57, "633 nm": 58, "650 nm": 56}, "permittivity_at_633_nm": {"ε1": -0.8, "ε2": 25}, "interband_ε2": {"0.5 eV": 61, "0.75 eV": 35, "1 eV": 24, "1.25 eV": 19, "1.5 eV": 24, "2 eV": 25, "3 eV": 16, "5 eV": 5.1}, "plasmonic_quality_−ε1/ε2_at_633_nm": 0.03, "colour_CIELAB": {"L*": 81, "a*": 1, "b*": 1, "C*": 1}, "sunlight_absorbed_by_an_opaque_piece_percent": 39, "daylight_through_a_10_nm_film_percent": 21, "width_of_hyperbolic_range_eV": 0.0, "absorption_of_a_small_sphere_in_water_um2_per_um3": {"400 to 700 nm": 14, "700 to 1350 nm": 6.0}, "mean_interband_ε2_from_800_to_2500_nm": 30}, "structure": {"cell": {"a": 4.728, "c": 11.402}, "sites": [["Ba", "2g", 0, 0.5, 0.2511], ["Ag", "1a", 0, 0, 0], ["In", "1b", 0.5, 0.5, 0], ["In", "2g", 0, 0.5, 0.6313], ["Ga", "1c", 0.5, 0.5, 0.5], ["Ga", "1d", 0, 0, 0.5], ["Ga", "2g", 0, 0.5, 0.873]], "relaxed_in": "r²SCAN", "starting_structure": "a calculated one from the Alexandria database"}, "ground_state": {"method": "r²SCAN", "program": "dft", "energy_above_hull_meV_per_atom": 43, "magnetic_order": "none"}, "notes_on_the_results": {"notes": ["The free electrons' plasma energy is 4.16 eV (4.6 across c and 3.0 along c). The plasmon is given for light polarised across c, where the crystal conducts best. That polarisation's ε₁ first rises through zero at 1.36 eV, but with an ε₂ of 21 that is too damped to count as a plasmon. The lowest zero that is sharp, or has little loss, is the plasmon at 11.06 eV.", "For light polarised across c, the ε₂ of the transitions between bands is already over 1 at 0.3 eV, the lowest energy that is looked at, so no onset is given. A clear window, in which it stays under 1 just above the plasmon, is looked for only where the plasmon lies under 5 eV.", "At 633 nm, depending on the polarisation, it reflects 59% across c and 55% along c, a contrast of 3 points by the unrounded values.", "The absorption of a small sphere of it in water has no strong, clear peak between 0.5 and 5 eV, but rises to 105 μm² per μm³ by 5 eV. The sphere's plasmon needs ε₁ near −3.5 and a small ε₂.", "From 1.49 eV to 1.77 eV, ε₁ is negative for one polarisation and positive for another, and that is the widest of several such stretches. But to count as hyperbolic it has to be larger in size than ε₂ in both, and no such range is 0.05 eV wide. Within that stretch it comes nearest at 1.60 eV, where ε is −1.4 + 24i across c and 2.2 + 24i along c."]}, "run_times": {"this_property": ["r²SCAN single point with independent-particle optics (10 atoms, 256 k-points, 128-point k-mesh for the optics, 147 bands, k·p interpolation between the k-points): 1.9 min on 4 vCPUs (AMD EPYC)."]}}